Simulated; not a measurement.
{"formula": "C21H24O8S2", "space_group": "P1", "property": "relaxed structure and formation energy", "method": {"name": "r²SCAN+rVV10", "program": "dft", "known_error": "On molecular and organic crystals with hydrogen in our tests, none with a Hubbard U, it put 14 formation energies 0.1 eV per atom below their measured enthalpies, and made volumes 5% too small, on average. Its competing phases and elements may have used any of our builds. Put on one zero, their energies agreed within 0.13 meV per atom in nine of ten, but about one magnetic run in fifty ended in another state."}, "notes": ["The hull is built from a list of measured and predicted phases of these elements, in the same method. Most of those were relaxed by a learned potential and then loosely by DFT, which in a few left the potential's cell as it was.", "The formation energy leaves out zero-point energy, which matters with so much hydrogen.", "The cohesive energy is relative to free atoms, and not to free molecules.", "An organic compound can lie far above the hull and still keep, since its bonds change only over high barriers.", "The groups are judged by their atoms' distances, and leave out bonds to metals.", "A label such as C1 counts that element's sites, in the structure's order.", "The formation energy is relative to graphite, H₂ molecules, O₂ molecules and orthorhombic S₈.", "Our list of phases has no other structure of this formula, so none was compared.", "In a crystal of molecules, the gap in r²SCAN+rVV10 was typically 35 to 45% narrower than by G₀W₀ in our tests."], "values": {"formation_energy_eV_per_atom": -0.267, "energy_above_hull_meV_per_atom": 245, "cohesive_energy_eV_per_atom": 4.76, "band_gap_eV": 4.0, "gap_is_direct": false, "least_direct_gap_eV": 4.03, "density_g_per_cm3": 1.49, "volume_Å3_per_atom": 9.52, "magnetic_order": "none", "covalent_groups_of_non_metals_per_formula_unit": {"C21H24O8S2": 1}, "dimensions_of_bonding": 0, "is_polar": true, "nearest_neighbours_Å": {"C–H": 1.08, "C–C": 1.38, "C–O": 1.42, "O–S": 1.43}, "neighbours": {"C1": "2 H at 1.09 Å (111° apart), 1 O at 1.45 Å and 1 C at 1.50 Å (O–C–C 106°)", "C2": "1 H at 1.09 Å, 1 O at 1.42 Å, 1 C at 1.46 Å (O–C–C 60°) and 1 S at 1.79 Å", "C3, C16 and C18": "1 H at 1.09 to 1.10 Å, 1 O at 1.42 to 1.44 Å and 2 C at 1.46 to 1.53 Å", "C4, C13 and C14": "3 H at 1.09 Å and 1 C at 1.50 to 1.51 Å", "C5 and C9": "2 C at 1.39 Å (121 to 122° apart) and 1 S at 1.75 to 1.76 Å", "C6, C7, C8, C10, C11, C12, C15, C20 and C21": "1 H at 1.08 to 1.09 Å and 2 C at 1.38 to 1.40 Å (C–C–C 118 to 121°)", "C17": "3 C (2 at 1.40 and 1 at 1.50 Å)", "C19": "2 O at 1.43 and 1.45 Å and 2 C at 1.51 Å", "H1, H2, H3, H4, H5, H6, H7, H8, H9, H10, H11, H12, H13, H14, H15, H16, H17, H18, H19, H20, H21, H22, H23 and H24": "1 C at 1.08 to 1.10 Å", "O1": "1 C at 1.45 Å and 1 S at 1.60 Å (C–O–S 117°)", "O2": "2 C at 1.42 and 1.44 Å (62° apart)", "O3, O4, O5 and O6": "1 S at 1.43 to 1.45 Å", "O7 and O8": "2 C at 1.42 to 1.45 Å (108 to 109° apart)", "S1": "3 O (1 at 1.43, 1 at 1.44 and 1 at 1.60 Å) and 1 C at 1.75 Å", "S2": "2 O at 1.44 and 1.45 Å (120° apart) and 2 C at 1.76 and 1.79 Å"}, "lowest_mixture_of_other_formulas": [{"formula": "H2O", "space_group": "R-3", "share_of_atoms": 0.436, "formation_energy_eV_per_atom": -1.067, "structure_is_from": "the Materials Project"}, {"formula": "C", "share_of_atoms": 0.345}, {"formula": "CH4", "space_group": "I-43m", "share_of_atoms": 0.182, "formation_energy_eV_per_atom": -0.258, "structure_is_from": "the Materials Project"}, {"formula": "S", "share_of_atoms": 0.036}], "energy_above_that_mixture_meV_per_atom": 245}, "structure": {"cell": {"a": 5.251, "b": 8.024, "c": 13.266, "alpha": 94.18, "beta": 98.13, "gamma": 107.5}, "sites": [["C", "1a", 0, 0, 0], ["C", "1a", -0.0202, 0.1678, 0.3019], ["C", "1a", 0.0129, 0.0446, 0.2221], ["C", "1a", 0.0606, 0.6185, 0.2273], ["C", "1a", 0.0775, 0.187, 0.7977], ["C", "1a", 0.1656, 0.3571, 0.849], ["C", "1a", 0.1355, 0.5169, 0.5068], ["C", "1a", 0.1975, 0.6972, 0.5326], ["C", "1a", 0.2975, 0.4568, 0.448], ["C", "1a", 0.4164, 0.8136, 0.4998], ["C", "1a", 0.5156, 0.572, 0.4142], ["C", "1a", 0.5753, 0.7516, 0.4408], ["C", "1a", 0.6157, 0.4683, 0.1093], ["C", "1a", 0.6538, 0.5484, 0.7115], ["C", "1a", 0.7199, 0.2511, 0.6916], ["C", "1a", 0.7678, 0.9148, 0.1548], ["C", "1a", 0.803, 0.4227, 0.7423], ["C", "1a", 0.8196, 0.8575, 0.049], ["C", "1a", 0.8339, 0.6405, 0.1517], ["C", "1a", 0.8548, 0.1326, 0.7186], ["C", "1a", 1.0276, 0.474, 0.8212], ["H", "1a", -0.0309, 0.4235, 0.533], ["H", "1a", 0.0939, 0.6068, 0.8607], ["H", "1a", 0.0796, 0.7483, 0.5799], ["H", "1a", 0.163, 0.5384, 0.1901], ["H", "1a", 0.1942, 0.0049, 0.2345], ["H", "1a", 0.2019, 0.0546, 0.0465], ["H", "1a", 0.2091, 0.7454, 0.2581], ["H", "1a", 0.343, 0.3964, 0.9085], ["H", "1a", 0.4623, 0.9539, 0.5197], ["H", "1a", 0.449, 0.4936, 0.0607], ["H", "1a", 0.4371, 0.4803, 0.6894], ["H", "1a", 0.5344, 0.4007, 0.1719], ["H", "1a", 0.6366, 0.5208, 0.3685], ["H", "1a", 0.6861, 0.6542, 0.7729], ["H", "1a", 0.5425, 0.2093, 0.6315], ["H", "1a", 0.5941, 0.9643, 0.1496], ["H", "1a", 0.746, 0.843, 0.416], ["H", "1a", 0.6244, 0.7974, -0.0027], ["H", "1a", 0.6983, 0.3835, 0.0649], ["H", "1a", 0.723, 0.6097, 0.645], ["H", "1a", 0.787, -0.0008, 0.6801], ["H", "1a", 0.7821, 0.1719, 0.3154], ["H", "1a", 0.9085, 0.1038, 0.9868], ["H", "1a", 0.9805, 0.5536, 0.2906], ["O", "1a", 0.0228, 0.917, 0.9026], ["O", "1a", 0.0669, 0.2282, 0.2109], ["O", "1a", 0.0988, 0.1361, 0.4938], ["O", "1a", 0.2299, 0.9106, 0.7547], ["O", "1a", 0.4807, 0.1228, 0.9092], ["O", "1a", 0.4741, 0.2017, 0.391], ["O", "1a", 0.7059, 0.7552, 0.1991], ["O", "1a", 0.9504, 0.7303, 0.0718], ["S", "1a", 0.2335, 0.0336, 0.839], ["S", "1a", 0.2296, 0.2295, 0.4166]], "relaxed_in": "r²SCAN+rVV10", "before_relaxation": {"source": "a measured one from the Crystallography Open Database", "space_group": "P1", "cell": {"a": 5.408, "b": 8.242, "c": 13.494, "alpha": 96.4, "beta": 97.35, "gamma": 104.99}, "sites": [["C", "1a", 0, 0, 0], ["C", "1a", 0.0008, 0.1683, 0.2969], ["C", "1a", 0.0146, 0.0478, 0.2144], ["C", "1a", 0.0403, 0.6163, 0.2133], ["C", "1a", 0.0591, 0.1793, 0.8007], ["C", "1a", 0.1179, 0.3369, 0.8562], ["C", "1a", 0.1407, 0.4983, 0.5032], ["C", "1a", 0.1756, 0.6676, 0.5326], ["C", "1a", 0.2948, 0.448, 0.4417], ["C", "1a", 0.369, 0.7842, 0.5052], ["C", "1a", 0.4894, 0.5625, 0.4109], ["C", "1a", 0.5253, 0.733, 0.443], ["C", "1a", 0.6107, 0.4975, 0.095], ["C", "1a", 0.6512, 0.5357, 0.7196], ["C", "1a", 0.7442, 0.2512, 0.6926], ["C", "1a", 0.783, 0.9285, 0.1517], ["C", "1a", 0.7946, 0.4075, 0.7473], ["C", "1a", 0.827, 0.8703, 0.0464], ["C", "1a", 0.8335, 0.6522, 0.1402], ["C", "1a", 0.8664, 0.132, 0.7179], ["C", "1a", 0.9848, 0.4509, 0.829], ["H", "1a", 0.0124, 0.4182, 0.5253], ["H", "1a", 0.0256, 0.5583, 0.8671], ["H", "1a", 0.0645, 0.7028, 0.572], ["H", "1a", 0.1111, 0.5342, 0.1796], ["H", "1a", 0.1691, 0.0062, 0.2222], ["H", "1a", 0.1711, 0.0397, 0.041], ["H", "1a", 0.1757, 0.7194, 0.2378], ["H", "1a", 0.2481, 0.3674, 0.9125], ["H", "1a", 0.3965, 0.899, 0.5283], ["H", "1a", 0.4748, 0.5325, 0.0579], ["H", "1a", 0.4939, 0.4788, 0.6737], ["H", "1a", 0.5455, 0.4394, 0.1481], ["H", "1a", 0.5954, 0.5266, 0.3692], ["H", "1a", 0.61, 0.5898, 0.7797], ["H", "1a", 0.6195, 0.2233, 0.6346], ["H", "1a", 0.6366, 0.9783, 0.148], ["H", "1a", 0.6559, 0.8136, 0.4225], ["H", "1a", 0.6603, 0.8219, 0.0014], ["H", "1a", 0.6706, 0.4225, 0.0503], ["H", "1a", 0.7588, 0.6198, 0.688], ["H", "1a", 0.8209, 0.0237, 0.6807], ["H", "1a", 0.8251, 0.1657, 0.309], ["H", "1a", 0.9303, 0.0965, 0.9944], ["H", "1a", 0.966, 0.5724, 0.269], ["O", "1a", 0.0154, 0.9198, 0.9005], ["O", "1a", 0.063, 0.2225, 0.2067], ["O", "1a", 0.1426, 0.1394, 0.4843], ["O", "1a", 0.214, 0.9056, 0.7534], ["O", "1a", 0.4472, 0.1111, 0.909], ["O", "1a", 0.4796, 0.205, 0.3724], ["O", "1a", 0.721, 0.7747, 0.1933], ["O", "1a", 0.9488, 0.7383, 0.0661], ["S", "1a", 0.2141, 0.0256, 0.8407], ["S", "1a", 0.2462, 0.2283, 0.4075]]}}, "measured": ["Measured at an unlisted temperature: a = 5.408 Å, b = 8.242 Å, c = 13.494 Å, α = 96.40°, β = 97.35° and γ = 104.99° (Organic letters, 2003; COD 1507393). The relaxed volume is 8.1% smaller. In the measured cell, the relaxed fractional coordinates put the farthest atom 0.62 Å from its measured place. One C atom's 2 nearest C in the measured crystal lie at a mean of 1.36 Å, and in the relaxed one the same atoms lie at a mean of 1.39 Å. Either the calculation or the measurement may be at fault, since published coordinates are often much less sure than the cell."], "notes_on_the_results": {"notes": ["DFT reaches this structure both by itself and after a learned potential has taken the relaxation's first steps. No distortion of lower symmetry was looked for, except any that an order of spins or orbitals brings, so the crystal may be unstable against one.", "Its volume ends 8% smaller than in the measured structure from which it began. The calculation leaves out thermal and zero-point expansion.", "The strongest bonds, judged by their lengths, form separate C₂₁H₂₄O₈S₂ groups, and the shortest contact between those is H–H at 2.05 Å. Between atoms other than H it is C–O at 3.13 Å.", "No moments survive from a start with parallel spins.", "The band gap is indirect, from the zone-boundary point k = (0.5, 0, −0.5) to the zone-boundary point k = (0.5, −0.5, 0). The least direct gap lies at the zone-boundary point k = (0.5, −0.5, 0). Here k is in the reciprocal axes of the conventional cell."]}, "run_times": {"relaxation_and_ground_state": ["The learned potential PET-MAD, first guess at the structure, which DFT may not use (55 atoms): 36 s on 4 vCPUs (Intel Xeon).", "r²SCAN+rVV10 single point, 2 runs (55 atoms, 20 k-points, spin-polarised): 17 to 38 s each on 16 vCPUs.", "r²SCAN+rVV10 relaxation, 4 runs (55 atoms): from 13 s (24 k-points, 2 steps) to 58 s (20 k-points, 16 steps) on 16 vCPUs (AMD EPYC), summing to 2.4 min.", "r²SCAN+rVV10 single point with band energies, 2 runs (55 atoms, 24 k-points): 30 s (bands at 61 k-points) and 44 s (bands at 82 k-points) on 16 vCPUs.", "Together these used 74 vCPU-minutes."]}}